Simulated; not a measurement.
{"formula": "SrPt5", "space_group": "P6/mmm", "property": "electron–phonon coupling and superconductivity", "method": {"name": "Harmonic phonons and their coupling to the electrons by linear response in PBEsol, with spin–orbit coupling, and then the isotropic Eliashberg equations, with an assumed μ* of 0.13, the conventional value (arXiv:cond-mat/9604124), which we take at the phonons' root mean square energy", "program": "dft", "known_error": "In our tests on 11 heavy superconductors it gave 0.4 to 3.4 times the measured transition temperatures, and typically 0.8 times."}, "notes": ["The mesh of phonons stands for a supercell 13 Å wide. The electrons' smearing of 0.4 eV, with which the phonons were calculated, can hide a weak charge-density wave. For the sums over the Fermi surface, the phonons and their coupling were interpolated onto a much denser mesh.", "A transition temperature of zero means that none was found down to 0.1 K.", "It's in PBEsol since we don't run r²SCAN's linear response with spin–orbit coupling."], "caution": "Some of these results are doubtful; see the notes after them.", "values": {"electron_phonon_coupling_lambda": 0.3, "lambda_by_the_element_that_moves": {"Sr": 0.03, "Pt": 0.27}, "three_lowest_branches_share_of_lambda_percent": 36, "most_strongly_coupled_share_of_the_zone_that_gives_half_of_lambda_percent": 42, "superconducting_temperature_K": 0.0, "superconducting_temperature_at_other_mu_star_K": {"0.10": 0, "0.16": 0}, "superconducting_temperature_anisotropic_K": 0.0, "sommerfeld_coefficient_with_phonon_enhancement_mJ_per_K2_per_mol_of_formula_units": 9.2, "states_of_both_spins_at_fermi_level_per_eV_per_atom": 0.5, "plasma_energy_eV": 4.1, "root_mean_square_fermi_speed_1e6_m_per_s": 0.49, "coupling_weighted_logarithmic_mean_phonon_energy_meV": 9.6, "coupling_weighted_root_mean_square_phonon_energy_meV": 12, "lambda_times_mean_square_phonon_energy_meV2": 45, "phonon_energy_below_which_half_of_lambda_lies_meV": 9.9, "highest_phonon_energy_meV": 29}, "structure": {"cell": {"a": 5.447, "c": 4.362}, "sites": [["Sr", "1a", 0, 0, 0], ["Pt", "2c", "1/3", "2/3", 0], ["Pt", "3g", 0.5, 0, 0.5]], "relaxed_in": "r²SCAN", "starting_structure": "a measured one from the Crystallography Open Database"}, "ground_state": {"method": "r²SCAN", "program": "dft", "energy_above_hull_meV_per_atom": 0, "magnetic_order": "none"}, "notes_on_the_results": {"notes": ["The values aren't for the structure given, but for the one to which it relaxes again in PBEsol without spin–orbit coupling, where its volume is 2.0% smaller.", "With an eighth of the points on the mesh for the Fermi surface, λ comes out 2% higher. The full mesh's density of states is within 3% of the converged one. The phonons' own mesh wasn't refined. The phonons were calculated directly at none of the wavevectors that would double the primitive cell, so an instability there could be missed."]}, "run_times": {"this_property": ["PBEsol single point, 2 runs (6 atoms): 8 s (150 k-points) and 15 s (972 k-points) on 4 vCPUs (Intel Xeon).", "PBEsol relaxation (6 atoms, 441 k-points, 6 steps): 14 s on 4 vCPUs (Intel Xeon).", "PBEsol+SOC DFPT electron–phonon coupling with its ground state, Boltzmann resistivity and Eliashberg equations (6 atoms, 9×9×9 k-mesh, 3×3×3 q-mesh, 20×20×20 fine k- and q-mesh): 15 min on 60 vCPUs (AMD EPYC).", "Together these used 15 vCPU-hours."]}}